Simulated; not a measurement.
{"formula": "C7H5O2Cl", "space_group": "P2_1", "property": "Bader charges", "method": {"name": "r²SCAN+rVV10, with Bader's analysis of the density", "program": "our DFT code", "known_error": "In our tests on over 100 crystals, our DFT code's and VASP's mean charges of an element differed by 0.01 e in the median, and by about 0.3 e at most, in perchlorates, where our DFT code's match a calculation with all the electrons."}, "notes": ["Sites are numbered by element in the order of the structure's list, and are given only where an element's atoms differ by 0.05 e or more.", "A Bader charge is not an oxidation state: in a salt it's usually smaller, and in an alloy it also counts how the atoms share the space.", "Our own script averages the atoms' charges, and gives any maximum of the density on a bond between two like atoms of a non-metal or metalloid to those atoms.", "The remaining notes are on the crystal's structure and ground state.", "In a crystal of molecules, the gap in r²SCAN+rVV10 was typically 35 to 45% narrower than by G₀W₀ in our tests."], "values": {"mean_charges_e": {"C": 0.23, "H": 0.21, "O": -1.2, "Cl": -0.26}, "charges_of_unlike_sites_e": {"C1": 0.0, "C2": 0.6, "C3": 0.01, "C4": -0.01, "C5": 0.96, "C6": 0.05, "C7": 0.01, "H1": 0.65, "H2": 0.09, "H3": 0.09, "H4": 0.09, "H5": 0.1}, "mean_basin_volumes_Å3": {"C": 9.4, "H": 5.1, "O": 17.3, "Cl": 28.4}}, "structure": {"cell": {"a": 3.701, "b": 5.534, "c": 15.068, "beta": 93.23}, "sites": [["C", "2a", 0.0106, 0, 0.2031], ["C", "2a", 0.0527, 0.0647, 0.2926], ["C", "2a", 0.1258, 0.153, 0.1382], ["C", "2a", 0.2173, 0.2881, 0.316], ["C", "2a", 0.2603, 0.3635, 0.4079], ["C", "2a", 0.2874, 0.3734, 0.1615], ["C", "2a", 0.3358, 0.4417, 0.2493], ["H", "2a", 0.0211, 0.4794, 0.5872], ["H", "2a", 0.117, 0.3298, 0.8151], ["H", "2a", 0.0892, 0.1021, 0.0689], ["H", "2a", 0.396, 0.5385, 0.421], ["H", "2a", 0.4631, 0.6116, 0.2687], ["O", "2a", 0.0662, 0.4107, 0.6473], ["O", "2a", 0.1518, 0.243, 0.4699], ["Cl", "2a", 0.4276, 0.5598, 0.077]], "relaxed_in": "r²SCAN+rVV10", "starting_structure": "a measured one from the Crystallography Open Database"}, "ground_state": {"method": "r²SCAN+rVV10", "program": "our DFT code", "energy_above_hull_meV_per_atom": 265, "magnetic_order": "none"}, "notes_on_the_results": {"notes": ["The remaining notes are on the crystal's structure and ground state.", "Its volume ends 7% smaller than in the measured structure from which it began. The calculation leaves out thermal and zero-point expansion."]}, "run_times": {"this_property": ["Our DFT code, r²SCAN+rVV10 single point with Bader charges (30 atoms, 140 k-points): 18 s on 16 vCPUs (AMD EPYC)."]}}